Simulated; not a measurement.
{"formula": "Tl3IrF7", "space_group": "Cm", "property": "relaxed structure and formation energy", "method": {"name": "r²SCAN+rVV10", "program": "Our DFT code, and our DFT code for spin–orbit coupling, in r²SCAN's locally collinear form", "known_error": "On layered crystals in our tests, it missed measured formation enthalpies by 0.08 eV per atom and volumes by 1.9% on average; but in 131 F-rich crystals, r²SCAN+rVV10, mostly without a U, made every volume smaller than the measured one, by 6% on average. Its competing phases and elements may have used any of our builds. Put on one zero, their energies agreed within 0.13 meV per atom in nine of ten, but about one magnetic run in fifty ended in another state."}, "notes": ["A learned potential took the relaxation's first steps, and DFT finished it. No distortion of lower symmetry was looked for, except any that an order of spins or orbitals brings, so the crystal may be unstable against one.", "The values with spin–orbit coupling rest on a further run, with no atom moved and the spins started along c. All the others leave it out. In our tests on six compounds, our DFT code and VASP differed by 0.01 eV per atom on average in the coupling's effect on the formation energy.", "The hull is built from a list of measured and predicted phases of these elements, in the same method. Most of those were relaxed by a learned potential and then loosely by DFT, which in a few left the potential's cell as it was.", "In our tests the cohesive energies of 22 transition metals missed by 0.4 eV per atom on average, and a compound carries its elements' errors in proportion.", "Without spin–orbit coupling, which lowers free atoms of Tl, Pb, Bi and Po, the cohesive energy is too high.", "A label such as Tl1 counts that element's sites, in the structure's order.", "The formation energy is relative to hcp Tl, fcc Ir and F₂ molecules.", "Our list of phases has no other structure of this formula, so none was compared.", "Its gap is called direct or indirect in the zone of the magnetic cell, which is twice as large as the crystal's primitive cell and folds its bands.", "Its two gaps alone don't show whether spin–orbit coupling has inverted the bands.", "Without a U, the gap in r²SCAN+rVV10 of a compound with moments on an open d shell can be several times too narrow.", "The magnetic orders were compared without spin–orbit coupling, which is strong on Ir, and can change which is lowest.", "r²SCAN+rVV10 can choose the wrong magnetic order, or give one to a crystal that really has none."], "values": {"formation_energy_eV_per_atom": -1.864, "energy_above_hull_meV_per_atom": 45, "cohesive_energy_eV_per_atom": 3.76, "band_gap_eV": 0.33, "gap_is_direct": false, "least_direct_gap_eV": 0.35, "density_g_per_cm3": 7.63, "volume_Å3_per_atom": 18.57, "magnetic_order": "antiferromagnetic", "kind_of_order_is_decided_in_this_method": true, "net_moment_μB_per_formula_unit": 0.0, "formation_energy_with_spin_orbit_eV_per_atom": -1.846, "band_gap_with_spin_orbit_eV": 0.62, "dimensions_of_bonding": 3, "is_polar": true, "nearest_neighbours_Å": {"Ir–F": 1.92, "Tl–F": 2.35}, "neighbours": {"Tl1": "5 F (1 at 2.35 and 4 at 2.69 to 2.89 Å) [2 more F at 3.10 Å]", "Tl2": "5 F at 2.45 to 2.80 Å [1 more F at 3.00 Å]", "Ir": "6 F at 1.92 to 1.96 Å [IrF₆ octahedron, angles 86 to 94°]", "F1": "3 Tl (1 at 2.35 and 2 at 2.45 Å)", "F2": "1 Ir at 1.94 Å and 3 Tl (1 at 2.69 and 2 at 2.79 Å)", "F3": "1 Ir at 1.92 Å and 1 Tl at 2.72 Å (Ir–F–Tl 138°)", "F4 and F5": "1 Ir at 1.95 to 1.96 Å and 2 Tl at 2.70 to 2.89 Å"}, "shortest_distances_of_other_pairs_Å": {"Tl–Tl": 3.74, "Tl–Ir": 3.85}, "lowest_mixture_of_other_formulas": [{"formula": "Tl2IrF6", "space_group": "P-3m1", "share_of_atoms": 0.614, "formation_energy_eV_per_atom": -1.907, "structure_is_from": "OQMD"}, {"formula": "Tl3F5", "space_group": "Pnma", "share_of_atoms": 0.364, "formation_energy_eV_per_atom": -2.031, "structure_is_from": "Alexandria"}, {"formula": "Ir", "share_of_atoms": 0.023}], "energy_above_that_mixture_meV_per_atom": 45}, "structure": {"cell": {"a": 8.318, "b": 8.142, "c": 6.811, "beta": 117.64}, "sites": [["Tl", "2a", 0, 0, 0], ["Tl", "4b", 0.0011, 0.2497, 0.5396], ["Ir", "2a", 0.5032, 0, 0.0613], ["F", "2a", 0.0399, 0, 0.3649], ["F", "2a", 0.3646, 0, 0.2246], ["F", "2a", 0.6442, 0, 0.904], ["F", "4b", 0.1519, 0.3242, 0.2585], ["F", "4b", 0.3495, 0.1742, 0.8684]], "relaxed_in": "r²SCAN+rVV10", "before_relaxation": {"source": "a calculated one from the Alexandria database", "space_group": "Cm", "cell": {"a": 8.907, "b": 8.425, "c": 7.113, "beta": 120.88}, "sites": [["Tl", "2a", 0, 0, 0], ["Tl", "4b", 0.0101, 0.2546, 0.5123], ["Ir", "2a", 0.5109, 0, 0.0336], ["F", "2a", 0.0421, 0, 0.3608], ["F", "2a", 0.3672, 0, 0.1732], ["F", "2a", 0.6548, 0, 0.8962], ["F", "4b", 0.1535, 0.3307, 0.2435], ["F", "4b", 0.3673, 0.1703, 0.8291]]}}, "notes_on_the_results": {"notes": ["Through its 5 F, Tl1 shares corners with 6 Tl (Tl–F–Tl 101 to 122°) and 4 Ir. Through its 5 F, Tl2 shares an edge with 1 Ir, and corners with 7 Tl (Tl–F–Tl 94 to 122°) and 2 Ir. Through its 6 F, Ir shares edges with 2 Tl, and corners with 8 Tl.", "Spin–orbit coupling takes its largest spin moment from 0.49 to 0.07 μB.", "The two runs' gaps are 0.62 eV with the coupling and 0.36 eV without it. The gap with the coupling is given as it stands, so its difference from the ground state's own gap includes the change of PAW data. The spins' common axis was held where it started, and another may be lower in energy. Our DFT code warned that the run with the coupling may be on a saddle point, so there may be a lower state.", "With spin–orbit coupling, Ir's spin density can point many ways within each atom, and r²SCAN has no unique form for that. The run with it takes the locally collinear form, which follows the spin's direction at each point. The gap and Ir's spin can depend strongly on that choice, and on the code. The projected form, which is our DFT code's default and takes only the spin along one axis, tends to give narrower gaps, and the multicollinear form wider ones. None is known to be the most accurate. We haven't tested this form's energies or densities of states against another code."]}, "run_times": {"relaxation_and_ground_state": ["The learned potential PET-MAD, first guess at the structure, which DFT may not use (11 atoms): 18 s on 4 vCPUs (AMD EPYC).", "Our DFT code, r²SCAN+rVV10 single point, 7 runs (11 atoms): from 15 s (60 k-points, spin-polarised, light settings) to 29 s (72 k-points, spin-polarised, light settings) on 4 vCPUs (Intel Xeon), summing to 2.6 min.", "Our DFT code, r²SCAN+rVV10 single point, 12 runs (spin-polarised): from 8 s (22 atoms, 30 k-points, light settings) to 55 s (22 atoms, 36 k-points, light settings) on 16 vCPUs, summing to 4.2 min.", "Our DFT code, r²SCAN+rVV10 relaxation, 5 runs (spin-polarised): from 15 s (11 atoms, 192 k-points, 2 steps) to 67 s (22 atoms, 48 k-points, 11 steps) on 16 vCPUs (Intel Xeon), summing to 3.5 min.", "Our DFT code, r²SCAN+rVV10 single point with band energies, 2 runs (22 atoms, 96 k-points, spin-polarised): 64 s (bands at 57 k-points) and 77 s (bands at 122 k-points) on 16 vCPUs (Intel Xeon).", "Our DFT code, r²SCAN+rVV10 single point with band energies (22 atoms, 30 k-points, bands at 10 k-points, spin-polarised): 63 s on 16 vCPUs (Intel Xeon).", "Our DFT code, r²SCAN+rVV10+SOC single point with band energies (22 atoms, 30 k-points, bands at 10 k-points, with a search for the band edges over many further k-points): 3.1 min on 16 vCPUs (Intel Xeon).", "Together these used 4.0 vCPU-hours."]}}